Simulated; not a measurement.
{"property": "capture of carriers at a defect's level", "host": "monoclinic HfO₂", "formula": "HfO2", "space_group": "P2_1/c", "defect": "Sc on a site of Hf next to an interstitial Cu", "symbol": "Sc_Hf–Cu_i", "level": "(+1/0)", "series": ["Capture at the levels of Sc_Hf–Cu_i in monoclinic HfO₂", "Capture at the (+1/0) level of Sc_Hf in monoclinic HfO₂, alone and with a neighbouring defect", "Capture at the (+1/0) level of Cu_i in monoclinic HfO₂, alone and with a neighbouring defect"], "method": "Every value is calculated by DFT, and not measured, in our plane-wave PAW DFT code. Each is under its method's name: the screened hybrid HSE06; DD-r²SCAN, which is r²SCAN with a share of 1/ε∞ = 0.22 of unscreened exact exchange; the middle-range hybrid HISS; or plain r²SCAN, whose gap is too narrow. The cell has 144 sites, on r²SCAN's lattice, with one mean-value k-point and smooth cutoffs centred on 510 eV (HSE06 and HISS) and 540 eV (DD-r²SCAN and r²SCAN). Each charge's start came from a search of many sites, shapes and spins in r²SCAN and HSE06, on an earlier build. HSE06 relaxed those starts. To find two states that a downhill path joins, one charge's structure is then given the other charge and relaxed. Each method relaxed both states at those spins, and followed each along the line through the minima, with closed shells kept unpolarised. Lower electronic states were searched for at both minima's structures, and not at the other points. The points take a looser SCF tolerance than the default, which moved a test's energy by under 0.2 meV. Where the carrier leaves its orbital on the defect, the difference of the two curves is extended as a straight line. Levels have Kumagai and Oba's correction (Phys. Rev. B 89, 195205), and count from that method's own band edges. The ions beyond the cell are added, as a second vibration that a point charge displaces, to the relaxation energies, Huang–Rhys factors, light, barriers and cross-sections. Cross-sections follow Alkauskas, Yan and Van de Walle (Phys. Rev. B 90, 075202), on each method's anharmonic curves. All take HSE06's electron–phonon coupling with the bands within 26 meV of the edge, uncorrected for the cell's charge, and a point charge's Sommerfeld factor at HSE06's harmonic mean mass. That analysis is by our own code. There is no spin–orbit coupling, dispersion term, vibrational entropy or narrowing of the gap by vibrations.", "lab_check": {"result": "This kind missed most of the marks that were set before it was compared with measurements. Only its levels passed. The figures are HSE06's, mostly for Si, Ge and GaN, and no gate oxide or silicon nitride was checked.", "levels": "Passed in HSE06 and DD-r²SCAN, and missed in the other two. 55 of 57 were found, and missed by 0.13 eV on average (10% of the gap), and by up to 0.67. DD-r²SCAN's missed by 0.13, HISS's by 0.18 and r²SCAN's by 0.28. Differences within a host missed by 0.14 eV, which is 90% of their mean size, though those over 0.2 eV had the right sign in 93% of pairs. The only three in oxides (Ga₂O₃ and ZnO) were all about 0.4 eV too shallow (34 to 71% of their depth). HSE06's gaps of GaN and AlN are 8% too narrow, and the other hybrids' 5 to 16% too wide. Oxides' gaps may be further off.", "relaxation_energies": "Missed. 20 were too large by 0.17 eV on average (53% of the measured mean), as an offset and not a factor, and the other hybrids' were larger still. In GaN about 0.07 eV of that comes from how the measured ones are defined. Changes within a host were good to 28%, and those over 0.1 eV had the right sign in 96% of pairs. Ten phonon energies were 37% too low, largely as they leave out the ions beyond the cell.", "light": "Missed. All 16 energies were too low, by 0.45 eV on average (17%; DD-r²SCAN's missed by 12% and HISS's by 11%) and by up to 1.3 in ZnO, though changes over 0.2 eV within a host all had the right sign. Ten widths in GaN were within 11% on average, but their order was unreliable.", "cross_sections": "Missed badly. 30 of 44 got a value. The 16 that release under three times their relaxation energy were off by a median factor of 10, and by up to 10⁵. The other 14 were off by a median factor of about 6,000, and by up to 10¹⁰ or more, nearly all too low, as were all 7 at attractive centres.", "barriers": "Missed. The cross-sections' own had a value for only 11, which missed by 0.02 eV on average, or as much as their size. Of the 16 classical barriers on the curves, 8 were under 0.1 eV, and the rest were 0.12 to 2.3 eV. So a high barrier or a small cross-section here doesn't show that the real capture is slow."}, "known_error": "A random sample, of 69 levels of 25 defects, was repeated in HSE06 in a cell about twice as large, at one k-point. In gaps over 2 eV the levels moved by 0.3% of the gap on average, the relaxation energies by 1.5% of their mean and the barriers by 5% of theirs. In narrower gaps those were 1.3%, 7% and 27%, the last mostly in a few cases. Cross-sections typically moved under twofold, but at worst by over 10⁵ (in Ge). By the later, fuller set of those repeats, about one in nine distances between the minima, and one in seven Huang–Rhys factors, moved by 10% or more. Searching 26 crossings in all coordinates changed their barriers by about 20% of their mean, and lowered 5 by over 0.1 eV. In a small cell, VASP's HSE06 repeated 172 sums of the two relaxation energies to 0.3% of their mean in the wider gaps, and to 0.5% in the narrower. In one more it ended in another electronic state, and was 55% higher. A barrier that rests on an extended curve is rough. Searching 61 defects again, with three times the random moves, found a lower state at 7 of their 183 stable charges (4%).", "definitions": "Q is the mass-weighted distance along the straight line from the higher charge's minimum (x = 0) to the lower's (x = 1). A charge's relaxation energy is its energy at the other's structure above its own minimum. Its phonon energy is from the cell's curvature along Q about that minimum, and its Huang–Rhys factor counts the phonons in its relaxation. A barrier on the curves is the least classical energy at which the two states meet, with the carrier at its band's edge. Tunnelling or a crossing off the line can make a real activation energy far lower, and a repulsive centre's field adds to it. Marcus's is (released − λ)²/4λ, for the mean relaxation energy λ, where the two are within twofold. A capture is inverted if it releases more than the final charge's relaxation energy. Light's energies are vertical ones, between the level and that band's edge. They're given where they lie in the gap and both charges keep the carrier on the defect, and don't show that it glows. A width is at half height, for a Gaussian. It takes one vibration along the line for all those in the cell, and so is narrower than they would give wherever soft and stiff ones both take part. A cross-section is for direct capture by many phonons alone, into one final structure, and is the coefficient over √(3kT/m), with the density-of-states mass. It leaves out capture through excited or hydrogen-like states, other vibrations, Auger capture and light, so a real one can be far larger. The carrier is taken to be in its band, though many oxides trap holes by themselves. A host's atom between the sites, with an empty site beside it, has sometimes just swung aside by about 1 Å, with its bonds whole. A small v is a vacancy.", "notes_with_values_in_HSE06_unless_they_name_another_method": ["In this host HSE06 traps a hole with no defect, about 0.11 eV from its band's edge. So a defect binds one only by as much as its level is deeper than that.", "Some of these results are doubtful; see the notes after them."], "band_gap_eV": {"HSE06": 5.72, "DD-r²SCAN": 6.58, "HISS": 6.58, "r²SCAN": 4.59}, "level_above_valence_band_eV": {"HSE06": 2.84, "DD-r²SCAN": 3.44, "HISS": 3.4, "r²SCAN": 2.09}, "distance_between_the_minima_u½Å": {"HSE06": 5.49, "DD-r²SCAN": 5.41, "HISS": 5.43, "r²SCAN": 5.55}, "longest_move_of_an_atom_Å": {"HSE06": 0.58, "DD-r²SCAN": 0.57, "HISS": 0.57, "r²SCAN": 0.59}, "part_of_each_relaxation_energy_from_ions_beyond_the_cell_eV": 0.28, "states": [{"charge": 1, "net_spin_μB": 1, "structure_in_HSE06": "One Cu lies between the sites, with 4 O at 1.90 to 1.93 Å, 1 Sc at 2.51 Å and 1 Hf at 2.59 Å. One Sc lies 0.30 Å from a 7-fold site of Hf, with 7 O at 2.04 to 2.33 Å and 1 Cu at 2.51 Å. Those two atoms are 2.51 Å apart.", "relaxation_energy_eV": {"HSE06": 1.68, "DD-r²SCAN": 1.74, "HISS": 1.81, "r²SCAN": 1.52}, "phonon_energy_meV": {"HSE06": 23, "DD-r²SCAN": 23, "HISS": 24, "r²SCAN": 22}, "Huang_Rhys_factor": {"HSE06": 65.0, "DD-r²SCAN": 66.0, "HISS": 67.0, "r²SCAN": 60.0}}, {"charge": 0, "net_spin_μB": 0, "structure_in_HSE06": "One Cu lies between the sites, with 5 O at 2.00 to 2.24 Å, 1 Sc at 2.44 Å and 2 Hf at 2.65 to 2.82 Å. One Sc lies on a 7-fold site of Hf, with 7 O at 2.04 to 2.41 Å and 1 Cu at 2.44 Å. Those two atoms are 2.44 Å apart.", "relaxation_energy_eV": {"HSE06": 1.4, "DD-r²SCAN": 1.43, "HISS": 1.51, "r²SCAN": 1.25}, "phonon_energy_meV": {"HSE06": 19, "DD-r²SCAN": 20, "HISS": 20, "r²SCAN": 19}, "Huang_Rhys_factor": {"HSE06": 61.0, "DD-r²SCAN": 61.0, "HISS": 64.0, "r²SCAN": 54.0}}], "electron_capture": {"reaction": "Sc_Hf–Cu_i(+1) + e⁻ → Sc_Hf–Cu_i(0)", "centre": "attractive", "energy_released_eV": {"HSE06": 2.88, "DD-r²SCAN": 3.14, "HISS": 3.17, "r²SCAN": 2.5}, "Marcus's_barrier_eV": {"HSE06": 0.29, "DD-r²SCAN": 0.38, "HISS": 0.35, "r²SCAN": 0.22}, "emitted_light_eV": {"HSE06": 1.49, "DD-r²SCAN": 1.71, "HISS": 1.67, "r²SCAN": 1.25}, "its_width_at_0_K_eV": {"HSE06": 0.45, "DD-r²SCAN": 0.46, "HISS": 0.47, "r²SCAN": 0.43}, "absorbed_light_that_frees_the_carrier_eV": {"HSE06": 4.57, "DD-r²SCAN": 4.87, "HISS": 4.99, "r²SCAN": 4.02}, "doubts_on_the_cross_section": "With the coupling at Sc_Hf–Cu_i(+1) instead, HSE06 gives 1.3e-21 cm². An attractive centre often captures much faster through its hydrogen-like states.", "direct_multiphonon_cross_section_at_300_K_cm²": {"HSE06": 5.3e-20, "DD-r²SCAN": 9.5e-22, "HISS": 3.8e-21, "r²SCAN": 9.9e-19}, "its_range_among_the_hybrids_in_decades": 1.7, "in_HSE06": {"coupling_eV_per_u½Å": 0.018, "coupling_taken_at": "Sc_Hf–Cu_i(0)", "Sommerfeld_factor_at_300_K": 10.0, "coefficient_at_300_K_cm³_per_s": 5e-13, "cross_section_cm²": {"150 K": 1.5e-20, "450 K": 2.6e-19}, "its_activation_energy_near_300_K_eV": 0.08}}, "hole_capture": {"reaction": "Sc_Hf–Cu_i(0) + h⁺ → Sc_Hf–Cu_i(+1)", "centre": "neutral", "energy_released_eV": {"HSE06": 2.84, "DD-r²SCAN": 3.44, "HISS": 3.4, "r²SCAN": 2.09}, "barrier_rests_on_an_extended_curve_in": "HSE06, DD-r²SCAN, HISS and r²SCAN", "barrier_on_the_curves_eV": {"HSE06": "0.2 to 0.4, by where the extension begins", "DD-r²SCAN": "0.5 to 0.9, by where the extension begins", "HISS": "0.4 to 0.7, by where the extension begins", "r²SCAN": 0.08}, "Marcus's_barrier_eV": {"HSE06": 0.27, "DD-r²SCAN": 0.55, "HISS": 0.46, "r²SCAN": 0.09}, "emitted_light_eV": {"HSE06": 1.15, "DD-r²SCAN": 1.71, "HISS": 1.59, "r²SCAN": 0.56}, "its_width_at_0_K_eV": {"HSE06": 0.49, "DD-r²SCAN": 0.5, "HISS": 0.51}, "absorbed_light_that_frees_the_carrier_eV": {"HSE06": 4.23, "DD-r²SCAN": 4.87, "HISS": 4.91, "r²SCAN": 3.34}, "direct_multiphonon_cross_section_at_300_K_cm²": {"r²SCAN": 3.4e-16}, "in_HSE06": {"coupling_eV_per_u½Å": 0.005, "coupling_taken_at": "Sc_Hf–Cu_i(+1)", "Sommerfeld_factor_at_300_K": 1.0}}, "agreement_between_methods": {"the_level_lies": {"in the gap's lower half": "HSE06 and r²SCAN", "in the gap's upper half": "DD-r²SCAN and HISS"}, "the_electron's_capture_is": {"inverted": "HSE06, DD-r²SCAN, HISS and r²SCAN"}, "the_hole's_capture_is": {"inverted": "HSE06, DD-r²SCAN, HISS and r²SCAN"}, "range_of_λ_among_the_hybrids_as_percent_of_its_mean": 7}, "atoms_in_HSE06": {"orbital_that_takes_the_carrier": "By Löwdin's projections at x = 0.4 and one k-point, which can make like atoms differ, it has 61% on Cu1 (mostly d), 8% on O1 (mostly p), 8% on O4 (mostly p), 8% on O3 (mostly p) and 8% on O2 (mostly p), and 1% on the half of the atoms that is furthest from the defect.", "bonds_and_near_distances_that_change_most_Å_from_+1_to_0": ["O8–Cu1 2.548 → 2.059", "Hf2–Cu1 3.235 → 2.824", "O2–Cu1 1.905 → 2.242", "O1–Cu1 1.897 → 2.231", "O3–Cu1 1.912 → 1.998", "Cu1–O4 1.926 → 2.011"], "columns": "atom | place at x = 0, in Å from the defect's middle | move to x = 1, in Å | moments at x = 0 and 1, in μB | Bader charges likewise", "nearest_atoms": ["Cu1 | -0.91 0.12 0.86 | 0.43 0.24 0.30 | 0.65 0.00 | 1.11 0.65", "Sc1 | 0.91 -0.12 -0.86 | -0.13 -0.03 -0.01 | 0.00 0.00 | 2.13 2.12", "O1 | -0.49 -1.56 0.08 | 0.01 -0.03 0.00 | 0.08 0.00 | -1.32 -1.35", "O2 | -1.03 0.94 -0.86 | -0.01 0.04 -0.06 | 0.08 0.00 | -1.33 -1.36", "O3 | -1.48 1.75 1.68 | -0.09 0.17 0.10 | 0.08 0.00 | -1.33 -1.35", "O4 | -0.96 -0.71 2.59 | -0.03 -0.09 0.11 | 0.08 0.00 | -1.33 -1.35", "O5 | 2.35 -1.28 -1.72 | -0.04 0.00 0.00 | 0.00 0.00 | -1.40 -1.41", "O6 | -0.03 -0.78 -2.59 | -0.04 -0.02 -0.03 | 0.00 0.00 | -1.35 -1.35", "O7 | 1.82 1.44 -1.90 | -0.02 0.00 0.01 | 0.00 0.00 | -1.40 -1.40", "O8 | 1.33 1.34 0.75 | -0.03 -0.01 0.02 | 0.00 0.00 | -1.41 -1.39", "O9 | 1.86 -1.20 0.97 | 0.02 -0.02 0.01 | 0.00 0.00 | -1.41 -1.41", "Hf1 | -2.87 0.32 2.53 | 0.09 -0.01 -0.07 | 0.00 0.00 | 2.73 2.73", "O10 | -3.32 -1.14 1.02 | -0.01 -0.02 -0.01 | 0.00 0.00 | -1.41 -1.41", "Hf2 | 0.28 2.92 1.96 | -0.03 0.04 0.03 | 0.00 0.00 | 2.77 2.74"]}, "curves_in_HSE06": {"columns": "x | Q in u½Å | the cell's energy in eV above its own minimum, of Sc_Hf–Cu_i(+1) | of Sc_Hf–Cu_i(0). Brackets mark a point that the curve leaves out, as one charge's electrons are changing their state there or before it, and a dash one that wasn't obtained.", "points": ["-1.12 | -6.13 | 2.565 | 4.694", "-0.82 | -4.48 | 1.392 | 3.505", "-0.54 | -2.98 | 0.610 | 2.557", "-0.28 | -1.56 | 0.161 | 1.794", "0.00 | 0.00 | 0.000 | 1.115", "0.20 | 1.10 | 0.071 | 0.730", "0.40 | 2.20 | 0.270 | 0.423", "0.60 | 3.30 | 0.571 | 0.195", "0.80 | 4.39 | 0.954 | 0.051", "1.00 | 5.49 | 1.401 | 0.000", "1.34 | 7.33 | (2.230) | 0.170", "1.62 | 8.88 | (2.986) | 0.642", "1.88 | 10.30 | – | 1.443", "2.12 | 11.67 | – | 2.644"]}, "host_crystal": {"primitive_cell_Å": ["5.1136 0.0000 -0.0068", "0.0000 5.1816 0.0000", "-0.8647 0.0000 5.2237"], "supercell_matrix": [[-1, 2, -1], [1, 2, 1], [2, -1, -1]], "nearest_image_Å": 12.4, "means_over_directions_in_r²SCAN": {"optical_permittivity": 4.55, "static_permittivity": 17.6, "mean_longitudinal_optical_phonon_meV": 83}, "masses_of_one_band_and_valley_in_HSE06": {"electron": {"density_of_states": 1.6, "harmonic_mean": 1.3}, "hole": {"density_of_states": 3.1, "harmonic_mean": 2.7}}}, "notes_on_the_results": {"notes_with_values_in_HSE06_unless_they_name_another_method": ["In HSE06, DD-r²SCAN and HISS the range of the hole's barrier includes an extension from a point at which two orbitals seem to mix, which tends to be too high."]}, "run_times": ["HSE06 relaxation and search for lower electronic states in our DFT code, 3 runs (145 atoms): 32 to 35 s each on one H100.", "HSE06 in our DFT code: both charges' relaxations, the points of both curves, and the searches for lower electronic states (145 atoms): 249 s on one H100.", "HSE06 relaxation of the perfect supercell, and band edges in the primitive cell, in our DFT code (144 atoms): 19 s on one H200.", "HSE06 electron–phonon couplings with the band edges in our DFT code (145 atoms): 166 s on one H100.", "DD-r²SCAN in our DFT code: both charges' relaxations, the points of both curves, and the searches for lower electronic states (145 atoms): 362 s on one H100.", "DD-r²SCAN relaxation of the perfect supercell, and band edges in the primitive cell, in our DFT code (144 atoms): 17 s on one H200.", "HISS in our DFT code: both charges' relaxations, the points of both curves, and the searches for lower electronic states (145 atoms): 288 s on one H100.", "HISS relaxation of the perfect supercell, and band edges in the primitive cell, in our DFT code (144 atoms): 49 s on one H200.", "r²SCAN in our DFT code: both charges' relaxations, the points of both curves, and the searches for lower electronic states (145 atoms): 1,313 s on 32 vCPUs (AMD EPYC 9755).", "r²SCAN relaxation of the perfect supercell, and band edges in the primitive cell, in our DFT code (144 atoms): 20 s on 32 vCPUs (AMD EPYC)."]}